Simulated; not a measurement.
{"formula": "Sr2PdSn2O8", "space_group": "C2/m", "property": "Mössbauer parameters", "of": {"nucleus": "119Sn"}, "method": {"name": "r²SCAN", "program": "dft", "known_error": "In our tests its isomer shifts missed 27 measured ones by 0.12 mm/s on average, and its splittings were typically a quarter off, and too large for tin(II)."}, "notes": ["The parameters are for atoms at rest. Velocities are for the γ ray of 23.87 keV. The splitting has the sign of eQVzz, for the excited level's tabulated quadrupole moment Q of −132 mb (Stone, IAEA, INDC(NDS)-0833, 2021).", "The isomer shift is against CaSnO₃ or SnO₂, from the density at the nucleus by a straight line that is fitted to the measured shifts of 27 sites. How well it ranks similar crystals hasn't been tested.", "Spin–orbit coupling is left out, which can move the gradients at and beside Sn. In our tests it moved some heavy elements' by next to nothing, and Bi's in Bi₂Se₃ by over half.", "The remaining notes are on the crystal's structure and ground state.", "The gap of an oxide of Zn, Cd, In or tetravalent Sn in r²SCAN is often half the real one."], "structure": {"cell": {"a": 11.816, "b": 6.421, "c": 5.283, "beta": 109.82}, "sites": [["Sr", "4i", 0.2807, 0, 0.8412], ["Pd", "2a", 0, 0, 0], ["Sn", "4h", 0, 0.2597, 0.5], ["O", "4i", 0.0944, 0, 0.3967], ["O", "4i", 0.3891, 0, 0.5224], ["O", "8j", 0.1002, 0.2134, 0.8951]], "relaxed_in": "r²SCAN", "starting_structure": "a guess, made by putting other elements into another crystal's structure, and relaxing or resizing it with learned potentials"}, "values": {"sites": {"Sn": {"isomer_shift_mm_per_s": 0.33, "quadrupole_splitting_mm_per_s": -0.85, "Vzz_1e21_V_per_m2": 9.83, "asymmetry": 0.5, "Vzz_axis": "at 87° to its shortest bond (to O)"}}}, "ground_state": {"method": "r²SCAN", "program": "dft", "energy_above_hull_meV_per_atom": 0, "magnetic_order": "none"}, "notes_on_the_results": {"notes": ["By Löwdin's projections, Sn's valence shell holds 0.84 s and 1.48 p electrons, of which the p orbital along the axis of Vzz holds 0.48 electrons, and the two across it 0.50 each on average. These counts move charge from anions to cations, so they compare only between sites with like neighbours, and to about 0.03 electron. In our tests an imbalance of under 0.2 electron followed the gradient poorly. In a few test crystals an s electron was worth about +3.6 mm/s of shift, and a p electron −0.4."]}, "run_times": {"this_property": ["r²SCAN single point with electric field gradients (13 atoms, 216 k-points): 14 s on 4 vCPUs (AMD EPYC).", "r²SCAN single point (13 atoms, 216 k-points): 29 s on 4 vCPUs (AMD EPYC).", "Together these used 2.9 vCPU-minutes."]}}